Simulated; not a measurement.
{"formula": "LaPdSb2", "space_group": "P4/nmm", "property": "phonon spectrum", "method": {"name": "harmonic phonons by finite displacements in r²SCAN+rVV10", "program": "Our DFT code for the forces and phonopy 4.13 for the interpolation, with our own scripts for the force constants and sums", "known_error": "In our tests of r²SCAN, 11 of 136 crystals with a measured structure had an imaginary mode, and in 7 crystals whose lowest mode was at 20i to 73i cm⁻¹, VASP's lay within 9 cm⁻¹ of it."}, "notes": ["The electrons are smeared by 0.15 eV, which weakens any anomaly that comes from the Fermi surface.", "The zone's boundary is listed only where a wave doubles the cell.", "The k-points can move a metal's low modes far: in our tests a denser mesh raised one by half in one metal, and made a large imaginary one real in another.", "A negative frequency is an imaginary one.", "Wavevectors q are in the reciprocal axes of the conventional cell.", "The values leave out spin–orbit coupling."], "caution": "Some of these results are doubtful; see the notes after them.", "structure": {"origin_choice": 2, "cell": {"a": 4.502, "c": 10.105}, "sites": [["La", "2c", 0.25, 0.25, 0.2492], ["Pd", "2a", 0.75, 0.25, 0], ["Sb", "2b", 0.75, 0.25, 0.5], ["Sb", "2c", 0.25, 0.25, 0.8557]], "relaxed_in": "r²SCAN+rVV10", "starting_structure": "a calculated one from the Materials Project"}, "values": {"has_imaginary_modes": null, "highest_frequency_cm-1": 173, "optical_frequencies_at_gamma_cm-1": [29, 29, 59, 59, 69, 69, 83, 98, 98, 105, 105, 106, 109, 113, 126, 138, 146, 168, 168, 172, 172], "frequencies_at_zone_boundary_cm-1": {"Z": [25, 25, 26, 26, 50, 50, 50, 60, 76, 76, 91, 91, 109, 109, 109, 111, 116, 122, 137, 145, 168, 168, 172, 172], "M": [30, 30, 48, 48, 63, 63, 69, 69, 78, 78, 94, 94, 112, 112, 113, 113, 116, 116, 128, 128, 149, 149, 170, 170], "A": [32, 32, 49, 49, 63, 63, 69, 69, 82, 82, 90, 90, 112, 112, 114, 114, 114, 114, 129, 129, 151, 151, 170, 170], "X": [48, 48, 53, 53, 75, 75, 84, 84, 88, 88, 102, 102, 112, 112, 119, 119, 129, 129, 146, 146, 164, 164, 165, 165], "R": [51, 51, 53, 53, 79, 79, 84, 84, 85, 85, 99, 99, 111, 111, 117, 117, 132, 132, 146, 146, 165, 165, 165, 165]}, "dispersion_cm-1": {"(ζ, 0, 0)": {"ζ = 0": [0, 0, 0, 29, 29, 59, 59, 69, 69, 83, 98, 98, 105, 105, 106, 109, 113, 126, 138, 146, 168, 168, 172, 172], "ζ = 1/8*": [17, 23, 30, 35, 41, 61, 63, 71, 71, 79, 98, 101, 105, 105, 106, 109, 114, 130, 137, 145, 167, 168, 172, 173], "ζ = 1/4*": [33, 36, 43, 52, 58, 68, 73, 74, 76, 87, 93, 104, 106, 107, 107, 114, 118, 135, 138, 142, 165, 166, 170, 172], "ζ = 3/8*": [42, 48, 50, 54, 63, 78, 81, 82, 84, 92, 97, 103, 108, 109, 111, 120, 124, 134, 142, 145, 164, 164, 167, 169], "ζ = 1/2": [48, 48, 53, 53, 75, 75, 84, 84, 88, 88, 102, 102, 112, 112, 119, 119, 129, 129, 146, 146, 164, 164, 165, 165]}, "(ζ, ζ, 0)": {"ζ = 0": [0, 0, 0, 29, 29, 59, 59, 69, 69, 83, 98, 98, 105, 105, 106, 109, 113, 126, 138, 146, 168, 168, 172, 172], "ζ = 1/8*": [14, 28, 39, 44, 46, 62, 67, 67, 73, 80, 97, 102, 104, 106, 109, 111, 116, 131, 136, 143, 166, 168, 170, 173], "ζ = 1/4": [-2, 49, 49, 50, 61, 65, 67, 75, 82, 86, 93, 104, 109, 110, 111, 118, 120, 132, 135, 136, 160, 164, 167, 172], "ζ = 3/8*": [20, 38, 50, 55, 57, 66, 73, 79, 84, 85, 88, 97, 108, 110, 111, 115, 118, 125, 131, 132, 152, 155, 169, 170], "ζ = 1/2": [30, 30, 48, 48, 63, 63, 69, 69, 78, 78, 94, 94, 112, 112, 113, 113, 116, 116, 128, 128, 149, 149, 170, 170]}, "(0, 0, ζ)": {"ζ = 0": [0, 0, 0, 29, 29, 59, 59, 69, 69, 83, 98, 98, 105, 105, 106, 109, 113, 126, 138, 146, 168, 168, 172, 172], "ζ = 1/8*": [8, 8, 14, 29, 29, 58, 58, 70, 70, 81, 97, 97, 106, 106, 107, 109, 112, 126, 137, 146, 168, 168, 172, 172], "ζ = 1/4*": [15, 15, 28, 28, 29, 55, 55, 73, 73, 75, 95, 95, 107, 107, 109, 110, 112, 126, 137, 146, 168, 168, 172, 172], "ζ = 3/8*": [21, 21, 28, 28, 41, 52, 52, 66, 75, 75, 92, 92, 109, 109, 109, 111, 114, 124, 137, 146, 168, 168, 172, 172], "ζ = 1/2": [25, 25, 26, 26, 50, 50, 50, 60, 76, 76, 91, 91, 109, 109, 109, 111, 116, 122, 137, 145, 168, 168, 172, 172]}}, "density_of_states": {"bin_width_cm-1": 10, "percent_of_modes": [0, 1, 2, 3, 5, 7, 6, 8, 9, 6, 11, 11, 5, 6, 3, 3, 10, 4], "percent_imaginary": "<0.1"}, "mean_frequency_cm-1": null, "zero_point_energy_meV_per_atom": null, "vibrational_entropy_J_per_K_mol_atoms": null, "isochoric_heat_capacity_J_per_K_mol_atoms": null}, "ground_state": {"method": "r²SCAN+rVV10", "program": "our DFT code", "energy_above_hull_meV_per_atom": 10, "magnetic_order": "none"}, "notes_on_the_results": {"notes": ["The force constants are from frozen waves at 7 distinct wavevectors, on a superlattice that is at least 12 Å across. One more wave was calculated, where the interpolation was imaginary.", "It isn't settled whether any mode is imaginary. The lowest calculated mode is 2i cm⁻¹ at q = (1/4, 1/4, 0). That mode's stiffness is within the calculation's noise of zero. It has 53% of its kinetic energy on Pd and 41% on Sb. Pd moves furthest.", "The sums over the modes don't count as values, since they need every mode to be real, which is in doubt. With every imaginary mode taken as a real one of the same size, the sums over the zone give a mean frequency of 102 cm⁻¹, a zero-point energy of 18.9 meV per atom, and at 298 K an entropy of 45.7 and a heat capacity of 24.4 J/(K·mol of atoms).", "The dispersion's lines are in the reciprocal axes of the conventional cell, and run from Γ up to the wave that doubles the primitive cell. A point with * is interpolated, which is least sure for the lowest branches, and can make a real mode imaginary. A mode with * that lies below the lowest calculated one may be the interpolation's own error. Here the interpolation may well make the lowest modes too soft."]}, "run_times": {"this_property": ["Our DFT code, r²SCAN+rVV10 single point, 2 runs (8 atoms): 18 s (432 k-points) and 23 s (512 k-points) on 4 vCPUs (AMD EPYC).", "Our DFT code, r²SCAN+rVV10 single point, 34 runs: from 20 s (8 atoms, 512 k-points) to 2.6 min (32 atoms, 128 k-points) on 16 vCPUs (AMD EPYC), summing to 47 min.", "phonopy, phonon spectrum and thermal properties from given force constants (8 atoms): 2 s on 4 vCPUs (AMD EPYC).", "phonopy, phonon density of states from given force constants (8 atoms): 2 s on 4 vCPUs (AMD EPYC).", "phonopy, phonon dispersion from given force constants (8 atoms): 1 s on 4 vCPUs (AMD EPYC).", "Together these used 12 vCPU-hours."]}}